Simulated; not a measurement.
{"formula": "MgSb2O4", "space_group": "P4_2/mbc", "property": "point defect", "of": {"defect": "Mg vacancy"}, "method": {"name": "r²SCAN supercell at one k-point, searched from several starting structures in PBEsol, corrected for its size, and set against HSE06's band edges", "program": "VASP 6.6.1, with our DFT code for the band edges and the permittivity, and pydefect 0.10.1 for the correction", "known_error": "This sort of defect wasn't checked systematically, but donors' levels deeper than 0.1 eV were 0.4 eV from measured ones on average, and anion vacancies' 0.6 eV, and localised holes were up to 0.8 eV too deep; formation energies were 0.5 eV off for Schottky and Frenkel pairs, nearly all in halides, and a like calculation of neutral oxygen vacancies was 0.8 eV off."}, "notes": ["Charges from +2 to −2 were calculated, in a supercell of 56 atoms whose images lie 10.4 Å apart. There, at one mean-value k-point, away from Γ, VASP relaxed 31 defect structures with PBEsol, and then, with r²SCAN, the best at each charge that the defect held. A relaxation stops, often at its first step in the second functional, once it is predicted to gain under 4 meV more in the first or 8 meV in the second, and that gain is counted. One that runs out of steps may have up to 50 meV left. The size correction (after Kumagai and Oba) uses a static permittivity of 8.3 to 10.5 by axis.", "The remaining notes are on the crystal's structure and ground state.", "The gap in r²SCAN is typically 20 to 30% too narrow, by our tests."], "caution": "Some of these results are doubtful; see the notes after them.", "values": {"host_band_gap_eV": 3.42, "stable_charges": [0, -1, -2], "further_charges_may_be_stable": true, "transition_levels": [{"charges": "0/-1", "above_valence_band_eV": null, "below_conduction_band_eV": null}, {"charges": "-1/-2", "above_valence_band_eV": 1.29, "below_conduction_band_eV": 2.14, "kind": "hole localised at the defect"}], "formation_energy_with_fermi_level_at_valence_band_top_eV": {"+2": 5.33, "0": null, "-1": 5.09, "-2": 6.38}, "formation_energy_with_fermi_level_in_mid_gap_eV": 2.95, "growth_for_these_energies": {"favours_the_defect": "most", "chemical_potentials_from_elements_at_0_K_eV": {"Mg": -4.24}, "in_equilibrium_with": ["solid Sb₂O₃ from the Materials Project", "solid MgSb₂O₆ from the Materials Project"]}, "opposite_growth": {"chemical_potentials_from_elements_at_0_K_eV": {"Mg": -3.47}, "in_equilibrium_with": ["elemental Sb", "solid MgO from the Materials Project"], "adds_to_formation_energy_eV": 0.77}, "unpaired_electrons": {"-1": 1, "-2": 0}}, "structure": {"cell": {"a": 8.506, "c": 5.957}, "sites": [["Mg", "4d", 0, 0.5, 0.25], ["Sb", "8h", 0.1651, 0.1751, 0], ["O", "8g", 0.1773, 0.6773, 0.25], ["O", "8h", 0.1341, 0.4002, 0]], "relaxed_in": "r²SCAN", "starting_structure": "a calculated one from the Materials Project"}, "ground_state": {"method": "r²SCAN", "program": "our DFT code", "energy_above_hull_meV_per_atom": 0, "magnetic_order": "none"}, "notes_on_the_results": {"notes": ["Aligned by the mean electrostatic potential, HSE06's valence-band top lies 0.44 eV below r²SCAN's, and its conduction-band bottom 0.18 eV above r²SCAN's, whose gap is 2.81 eV with the supercell's settings. These values leave out spin–orbit coupling, which narrows the ground state's gap by 0.02 eV. Unless it is said below, a deep level stays put while those edges move, so its depth changes by that edge's shift.", "The level (0/−1) isn't given: a further hole may well be held like the one before it, but this method can't show how deeply. At the level (−1/−2) the hole is localised on and around one Sb (one with 3 O neighbours). Its energy is taken from the orbital that it empties, in the distorted cell with that orbital filled, since r²SCAN would spread it out, and moves with the valence-band top from r²SCAN to HSE06. In our tests holes that spread this far over their neighbours came out 0.2 to 0.3 eV too deep in a cell of the usual size. It isn't known whether the defect can turn positive.", "At a charge of −2, its 6 nearest O (at first 2.06 to 2.13 Å away) move by 0.1 to 0.5 Å outwards. At a charge of −1 the defect has the localised hole. 27% of its orbital is on one Sb, with 44% in all on three O nearby. The Sb's 3 bonds to O, of 1.96 to 2.02 Å, shorten by between 0.01 and 0.05 Å. The Sb moves 0.22 Å relative to those neighbours. Another bond of 2.70 Å, between one O and one Sb, shortens by 0.47 Å.", "At a charge of +2 it or the atoms near it can rearrange, but the best such structure that was found misses being stable by 0.49 eV where it comes nearest: one O atom nearby moves 1.8 Å, and then has 2 O at 1.38 to 1.56 Å.", "The following capture's numbers are only for information, and aren't settled, since the carrier is loosely trapped, and in GaN such a one's emission came out 0.8 eV too low. At a charge of −1 the defect can capture an electron from the conduction-band bottom, which frees 2.14 eV. The atoms then move, by 5.3 amu^½ Å in mass-weighted distance, and give 0.80 eV to phonons, so the emission peaks at 1.34 eV. Of that relaxation, 0.25 eV is the correction for the cell's size, mostly for the ions' polarisation beyond it. The motion and its forces are only those within the cell. By the forces that set off that motion, the phonons' mean energy is 53 meV, and so the Huang–Rhys factor is 15. That makes the band 0.48 eV wide at half its height in the cold, and 0.55 eV at 300 K. The two states' parabolas cross 0.57 eV up, which is the classical barrier to capture without light. Any error in HSE06's gap passes into these energies.", "At a charge of +2 at least one starting structure didn't settle, or rearranged the whole cell, and is left out. At a charge of 0 or above, the vacancy's holes can bond the anions around it in many ways. So further starting structures brought those anions together, or moved one towards the empty site. The most promising new structures, if any, were also relaxed in r²SCAN, and count where it finds them clearly lower. A still lower one isn't ruled out.", "These further numbers aren't settled. By r²SCAN's own states, at +2, +1, 0 and −2, without the trapped one, (+1/−2) lies 0.42 eV above the valence-band top.", "Whether the perfect crystal traps a hole as deeply isn't known.", "These numbers aren't settled, and are only for information. With the Fermi level at the valence-band top, the formation energy came out at 4.84 eV or less at a charge of 0. A bound isn't a run's energy, but that of the next charge with a weakly bound carrier added.", "With the Fermi level at the valence-band top, the formation energy is 5.11 eV at a charge of +1. By these runs that charge is never stable, and in a larger cell the defect may not keep it.", "O₂ is taken as no richer than at 1000 K and 1 bar, and all else is at 0 K. With the Fermi level less than 0.24 eV below the conduction-band bottom its energy is below zero, so it would form until it had pushed the Fermi level back.", "Only the nearest neighbours are listed, so longer bonds may be left out. HSE06 often makes so wide a gap too narrow, by a few tenths of an eV or, in the widest, by over 2 eV, so levels may lie further from one edge or both than is given, and one just inside the true gap may be missed. The edges' error also passes into the formation energies of charged states, and of those with a shallow or localised carrier."]}, "run_times": {"this_property": ["Our DFT code, r²SCAN single point (28 atoms, 24 k-points): 15 s on 4 vCPUs (Intel Xeon Platinum 8175M).", "Our DFT code, HSE06 single point (28 atoms, 36 k-points): 1.9 min on 16 vCPUs (AMD EPYC).", "Our DFT code, r²SCAN single point with band energies (28 atoms, 54 k-points, bands at 4 k-points): 14 s on 4 vCPUs (Intel Xeon 6975P-C).", "Our DFT code, r²SCAN DFPT Γ-point phonons, permittivity and Born charges with their ground state (28 atoms, 54 k-points, further k-points of its own for the field's response): 5.7 min on 4 vCPUs (AMD EPYC 9R45).", "pydefect, finite-size charge corrections, 33 runs: 2 to 7 s each on 4 vCPUs, summing to 1.7 min.", "Its runs, timed or not, include those on the perfect crystal, and any on an element, but not those behind its hull of competing phases."]}}